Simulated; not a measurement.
{"formula": "Hf2Pd3Pt3", "space_group": "Pmmm", "property": "optical response and colour of a metal", "method": {"name": "r²SCAN", "program": "dft", "known_error": "In our tests on 21 metals, its reflectance near 633 nm missed the measured one by 4 percentage points in the median, but by 19 to 28 in copper, TiN and AuAl₂, and in an earlier test by 38 in VN."}, "notes": ["The spectrum is that of independent particles, without local fields or spin–orbit coupling. The free electrons' damping isn't calculated, but taken as 0.1 eV. The transitions between bands are smeared by 0.1 eV, and their lifetimes, which would smooth peaks and dips, are left out.", "A reflectance is a flat surface's at normal incidence, and the colour is that of its mirror reflection in daylight. They and ε are means over polarisations. The film is free-standing and has that mean ε, and the sunlight is AM1.5G. The sphere is far smaller than the wavelength, and a value for a range is a mean over photon energy.", "The lowest plasmon is taken as the first energy at which ε₁ rises through zero with an ε₂ under 2, or under 5 if that zero is sharp. The strongest peak of energy loss can lie far higher. Over 8 eV ε₁ often grazes zero, so the plasmon can be many eV wide, and another zero could have counted. Its energy hasn't been tested against measurement."], "structure": {"cell": {"a": 3.993, "b": 4.018, "c": 7.94}, "sites": [["Hf", "2q", 0, 0, 0.2504], ["Pd", "1e", 0, 0.5, 0], ["Pd", "2t", 0.5, 0.5, 0.2491], ["Pt", "1b", 0.5, 0, 0], ["Pt", "1d", 0.5, 0, 0.5], ["Pt", "1g", 0, 0.5, 0.5]], "relaxed_in": "r²SCAN", "starting_structure": "a calculated one from the Open Quantum Materials Database"}, "values": {"unscreened_plasma_energy_of_free_electrons_eV": 2.41, "least_unscreened_plasma_energy_over_polarisations_eV": 2.33, "polarisation_of_plasmon_and_onset": "none, as they are those of the mean ε", "lowest_plasmon_eV": 21.7, "interband_onset_eV": null, "reflectance_percent": {"450 nm": 62, "550 nm": 61, "633 nm": 59, "650 nm": 58}, "permittivity_at_633_nm": {"ε1": 34, "ε2": 34}, "interband_ε2": {"0.5 eV": 2.5, "0.75 eV": 1.9, "1 eV": 4.4, "1.25 eV": 11, "1.5 eV": 17, "2 eV": 36, "3 eV": 30, "5 eV": 9.6}, "colour_CIELAB": {"L*": 82, "a*": -1, "b*": -1, "C*": 1}, "sunlight_absorbed_by_an_opaque_piece_percent": 45, "daylight_through_a_10_nm_film_percent": 9, "width_of_hyperbolic_range_eV": 0.0, "absorption_of_a_small_sphere_in_water_um2_per_um3": {"400 to 700 nm": 6.2, "700 to 1350 nm": 1.1}, "mean_interband_ε2_from_800_to_2500_nm": 7.0}, "ground_state": {"method": "r²SCAN", "program": "dft", "energy_above_hull_meV_per_atom": 0, "magnetic_order": "none"}, "notes_on_the_results": {"notes": ["The free electrons' plasma energy is 2.41 eV (2.4 along a, 2.3 along b and 2.5 along c). The mean ε₁ first rises through zero at 0.45 eV, but with an ε₂ of 9.3 that is too damped to count as a plasmon. The lowest zero that is sharp, or has little loss, is the plasmon at 21.70 eV.", "Up to 8 eV, the mean ε₂ of the transitions between bands has a local peak of 43 at 2.2 eV. It is already over 1 at 0.3 eV, the lowest energy that is looked at, so no onset is given. A clear window, in which it stays under 1 just above the plasmon, is looked for only where the plasmon lies under 5 eV.", "At 633 nm, depending on the polarisation, it reflects 59% along a, 60% along b and 58% along c, a contrast of 3 points by the unrounded values.", "The absorption of a small sphere of it in water has no strong, clear peak between 0.5 and 5 eV, but rises to 50 μm² per μm³ by 5 eV. The sphere's plasmon needs ε₁ near −3.5 and a small ε₂.", "From 2.62 eV to 2.98 eV, ε₁ is negative for one polarisation and positive for another, and that is the widest of several such stretches. But to count as hyperbolic it has to be larger in size than ε₂ in both, and no such range is 0.05 eV wide. Within that stretch it comes nearest at 2.72 eV, where ε is 5.6 + 34i along a, 5.2 + 31i along b and −7.1 + 39i along c."]}, "run_times": {"this_property": ["r²SCAN single point with independent-particle optics (8 atoms, 448 k-points, 224-point k-mesh for the optics, 161 bands, k·p interpolation between the k-points): 2.9 min on 4 vCPUs (AMD EPYC)."]}}